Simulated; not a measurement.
{"formula": "CaTe", "space_group": "Fm-3m", "property": "Seebeck coefficient against doping and temperature", "of": {"carriers": "holes"}, "method": {"name": "Boltzmann equation at a constant relaxation time, on r²SCAN's bands with spin–orbit coupling and without rVV10", "program": "The DFT code and BoltzTraP2 26.3.1"}, "notes": ["BoltzTraP2 interpolated the bands from 106 k-points that symmetry leaves distinct, and misses further points near the edges by about 1 meV.", "Each mass is that of one parabolic band with as many holes and the same conductivity or Seebeck coefficient.", "While one sign of carrier conducts, the coefficient depends on how the relaxation time changes with energy, and not on its length. The second set of values has scattering in proportion to the density of states, which in doped crystals missed measurements by more, nearly always falling short, and sometimes had the wrong sign.", "The highest power factor is sought among the dopings of 10¹⁷ to 10²¹ per cm³ that give the coefficient the carriers' own sign, and leave the Fermi level within 0.5 eV of the gap.", "Doping only moves the Fermi level in the static crystal's bands, which is crude at 10²¹ per cm³. Phonon drag and polarons are left out, and whether the crystal can be so doped or so heated isn't calculated.", "The remaining notes are on the crystal's structure and ground state.", "The gap in r²SCAN+rVV10 is typically 20 to 30% too narrow, by our tests.", "With spin–orbit coupling a gap in r²SCAN+rVV10 is usually too narrow, so it needn't be nearer the real one than the gap without."], "caution": "Some of these results are doubtful; see the notes after them.", "structure": {"cell": {"a": 6.347}, "sites": [["Ca", "4a", 0, 0, 0], ["Te", "4b", 0.5, 0.5, 0.5]], "relaxed_in": "r²SCAN+rVV10", "starting_structure": "a measured one from the Crystallography Open Database"}, "values": {"net_doping_per_cm3": [1e+18, 1e+19, 1e+20, 1e+21], "seebeck_coefficient_microvolt_per_K": {"300 K": [446, 253, 93, 24], "600 K": [539, 342, 161, 49], "900 K": [595, 398, 209, 73]}, "seebeck_coefficient_with_scattering_by_density_of_states_microvolt_per_K": {"300 K": [393, 204, 58, 4], "600 K": [483, 288, 111, 11], "900 K": [535, 338, 152, 21]}, "conductivity_over_relaxation_time_1e18_per_ohm_m_s": {"300 K": [0.058, 0.58, 5.4, 38], "600 K": [0.054, 0.54, 5.1, 37], "900 K": [0.05, 0.5, 4.8, 36]}, "undoped_seebeck_coefficient_microvolt_per_K": {"900 K": -211}, "undoped_seebeck_coefficient_with_scattering_by_density_of_states_microvolt_per_K": {"900 K": -3}, "undoped_conductivity_over_relaxation_time_1e18_per_ohm_m_s": {"900 K": 0.00033}, "undoped_carriers_of_each_sign_per_cm3": {"900 K": 2800000000000000.0}, "fermi_level_below_the_valence_band_top_eV": {"300 K": [-0.07, 0.0, 0.1, 0.42], "600 K": [-0.2, -0.07, 0.08, 0.41], "900 K": [-0.35, -0.16, 0.04, 0.39]}, "conductivity_mass_in_electron_masses": {"300 K": [0.48, 0.49, 0.52, 0.74], "600 K": [0.52, 0.53, 0.55, 0.76], "900 K": [0.57, 0.57, 0.59, 0.78]}, "seebeck_mass_in_electron_masses": {"300 K": [0.69, 0.69, 0.71, 0.81], "600 K": [0.71, 0.71, 0.73, 0.82], "900 K": [0.73, 0.73, 0.75, 0.84]}, "highest_power_factor_over_relaxation_time_1e10_W_per_m_K2_s": {"300 K": 5.0, "600 K": 13, "900 K": 23}, "doping_at_that_power_factor_per_cm3": {"300 K": 5e+19, "600 K": 1e+20, "900 K": 3e+20}, "seebeck_coefficient_at_that_power_factor_microvolt_per_K": {"300 K": 136, "600 K": 140, "900 K": 142}, "gap_of_these_bands_eV": 1.64}, "ground_state": {"method": "r²SCAN+rVV10", "program": "dft", "energy_above_hull_meV_per_atom": 0, "magnetic_order": "none"}, "notes_on_the_results": {"notes": ["The bands have a gap of 1.64 eV, against a gap of 1.91 eV without spin–orbit coupling.", "Within 0.3 eV of their top, the valence bands have maxima at Γ (one valley, shared by 2 bands).", "The undoped values hang on the gap, and the coefficient above all on the assumption that electrons and holes have the same relaxation time. At 900 K they hold only for a perfect crystal, since a real one's defects can outnumber so few carriers. At 900 K the coefficient can be tens of μV/K off, since the sums count no state over 18 kT from the Fermi level. At 300 and 600 K the gap is too wide for the sums to give them.", "The remaining notes are on the crystal's structure and ground state.", "Learned potentials relaxed some other structures of this formula and put them higher, and DFT didn't calculate them, so one may still be lower."], "on_the_method": {"known_error": "In our only tests with gaps over 1 eV in r²SCAN, on three oxides and TiCoSb, whose gaps reach 2.2 eV, it fell short of all 14 measured coefficients, typically by a third."}}, "run_times": {"this_property": ["r²SCAN single point, 2 runs (2 atoms): 4 s (5×5×5 k-mesh) and 4 s (9×9×9 k-mesh) on 4 vCPUs (AMD EPYC).", "r²SCAN single point with band energies, 4 runs (2 atoms, 5×5×5 k-mesh): from 3 s (bands at 13 k-points) to 6 s (bands at 48 k-points) on 4 vCPUs (AMD EPYC), summing to 15 s.", "r²SCAN+SOC single point with band energies, 3 runs (2 atoms, 5×5×5 k-mesh): from 6 s (bands at 35 k-points) to 10 s (bands at 71 k-points) on 4 vCPUs (AMD EPYC), summing to 23 s.", "BoltzTraP2, band interpolation and Boltzmann transport (2 atoms, 4 bands, 106 irreducible k-points): 6 s on 4 vCPUs (AMD EPYC).", "BoltzTraP2, band interpolation and search for valleys (2 atoms, 4 bands, 106 irreducible k-points): 4 s on 4 vCPUs (AMD EPYC).", "Together these used 3.7 vCPU-minutes."]}}